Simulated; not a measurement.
{"fragment": "Al(CH3)3F", "formula": "AlC3H9F", "face": "Al₃Ta(110)", "about": "Part of a network of reactions for the thermal atomic layer deposition of Al3Ta on itself. The slab was cut from the crystal at rev-vdW-DF2's lattice (a = 3.846, c = 8.550 Å), and is 8.1 Å thick, with its lowest 57% of atoms held and Al outermost. In rev-vdW-DF2 it had the lowest surface energy of 23 endings of 9 low-index faces that aren't polar, each in its smallest cell, at chemical potentials midway between those of the film's equilibria with its two neighbouring solids. In rev-vdW-DF2's tests of this slab with Cl, CO and an adatom, a finer k-mesh than the energies' moved an energy of adsorption by up to 0.01 eV (0.7%), a wider cell (where the site was the same) by 0.01 eV (0.6%), and more held layers by 0.04 eV (2.3%), where the percentages are of those energies' mean size.", "method": "Plane-wave PAW DFT. rev-vdW-DF2 made the structures and vibrations, from starts that learned potentials proposed, and r²SCAN+rVV10, optB88-vdW and RPBE are single points on those structures. optB88-vdW is close kin to rev-vdW-DF2, so their agreement shows little, and RPBE has no dispersion, so it binds large fragments too weakly. A star marks what is adsorbed. Each fragment is alone in its cell on a clean face, where a film that grows is crowded and rough. Energies are electronic, with no zero-point energy unless they say so. The slab is Al66Ta18, with its lowest 48 atoms held, in a cell of 1.40 nm² by 27.5 Å, with a dipole correction. Its k-mesh is 2×2 shifted for structures and 3×3 for energies, which are extrapolated from a Gaussian smearing of 0.2 eV. Each energy had a search for lower electronic states. rev-vdW-DF2's also tested for a magnet, and the other methods have spin only where it found one. Free molecules and solids were relaxed in rev-vdW-DF2 too, in cells and meshes of their own, and each method has one cutoff for them and the slab. Atoms count as bonded within 1.22 times the sum of their covalent radii plus 0.1 Å, and hollows of different stacking aren't told apart. Wavenumbers are with the slab held still, so by the reduced mass the stretch of a bond to one of its atoms is too low, by up to about half where that atom is much the lighter.", "search": "The learned potential PET-MAD relaxed 112 starts, which were made by docking it at random sites. It then tried 96 changes to the lowest. Another learned potential relaxed 144 more starts. DFT relaxed 5 of the proposed structures.", "known_errors": ["Against 9 binding energies of H, O and small molecules on Ru, Rh and Ir, derived from measurements, the mean absolute error was 0.33 eV (29% of the mean size) in rev-vdW-DF2, 0.49 (43%) in r²SCAN+rVV10, 0.33 (29%) in optB88-vdW and 0.29 (25%) in RPBE. In rev-vdW-DF2, all of them were too strong. RPBE's error is mostly that of NH₃ and two alkanes, which it binds too weakly or not at all. In rev-vdW-DF2, 7 differences between them of over 0.2 eV (0.61 on average) were 25% off, and 100% had the right sign. So rev-vdW-DF2 missed our pass mark (0.2 eV and 25%, with differences under 50% off and 85% right in sign). Trends between faces are barely tested. No measured case had a halogen, a precursor or a large ligand, or was on Mo or a compound.", "In all 26 whole reactions that were checked against tabulated enthalpies (of metal halides, carbonyls and RuO₄), all four methods put the way from the gaseous precursor to the film too far uphill, by a mean 1.6 to 1.9 eV a molecule (47% to 57% of the mean size). Their spread doesn't show this error, and how it's shared among the steps is unknown.", "A random 75 early fragments were searched again, about three times as hard and from another seed. In rev-vdW-DF2 that found a state over 0.1 eV lower (3% of a mean formation energy) in 6 of them, by at most 0.8 eV. The larger ones among them had had about 50 to 65 starts on PET-MAD, where later ones have 112."], "first_starts_that_became_something_else_on_PET-MAD": {"Al(CH3)2F* + CH3*": 36, "Al(CH3)3* + F*": 2}, "formation_energy_eV": {"reaction": "Al(solid) + 3 CH4(g) + HF(g) → Al(CH3)3F* + 2 H2(g)", "rev-vdW-DF2": -0.81, "r²SCAN+rVV10": -0.79, "optB88-vdW": -1.22, "RPBE": 0.21, "range": "1.43 eV, 189% of their mean size (0.43 eV without RPBE)", "signs": "differ, but only by RPBE's"}, "in_rev-vdW-DF2": {"bonded": "F to 1 Al", "bonds_to_the_slab_Å": {"F14–Al(s)": [1.8]}, "own_bonds_Å": {"Al1–C2": 1.97, "Al1–C6": 2.01, "Al1–C10": 2.0, "Al1–F14": 1.91}, "bader_charge_e": -0.95, "bader_charges_e": {"Al1": 2.34, "C2": -0.69, "C6": -0.66, "C10": -0.68, "F14": -0.96}, "work_function_eV": {"clean": 4.01, "with_it": 4.72}, "largest_move_of_a_slab_atom_Å": 0.17, "poses_and_their_eV_above_it_on_the_structures_mesh": [["F to 1 Al", 0.0], ["C to 1 Al; F to 1 Al", 0.01]], "structure_Å": "Al1 0.00 0.00 3.41; C2 0.75 -0.91 4.98; H3 1.86 -0.89 4.98; H4 0.43 -0.43 5.92; H5 0.45 -1.97 5.04; C6 0.73 1.82 2.97; H7 1.62 1.71 2.32; H8 1.06 2.41 3.85; H9 -0.03 2.42 2.44; C10 -1.95 -0.25 3.03; H11 -2.59 -0.15 3.93; H12 -2.14 -1.28 2.65; H13 -2.33 0.48 2.29; F14 0.72 -1.03 1.97; Al(s) 0.67 -1.09 0.17"}, "run_times": ["a search for a fragment's poses with the learned potential PET-MAD (98 atoms): 1,341 s on 16 vCPUs (Intel Xeon).", "relaxations with a learned potential, and not DFT (98 atoms): 40 s on one shared H100.", "rev-vdW-DF2 relaxation of a slab, 6 runs (84 to 98 atoms): 35 to 315 s each on 16 vCPUs (AMD EPYC).", "rev-vdW-DF2 single point on a slab, with a search for lower electronic states, 3 runs (84 to 98 atoms): 17 to 252 s each on 16 vCPUs (AMD EPYC).", "r²SCAN+rVV10 single point on a slab, with a search for lower electronic states, 2 runs (84 to 98 atoms): 101 to 179 s each on 16 vCPUs (AMD EPYC).", "optB88-vdW single point on a slab, with a search for lower electronic states, 2 runs (84 to 98 atoms): 38 to 58 s each on 16 vCPUs (AMD EPYC).", "RPBE single point on a slab, with a search for lower electronic states, 2 runs (84 to 98 atoms): 39 to 43 s each on 16 vCPUs (AMD EPYC).", "rev-vdW-DF2 force constants of an adsorbate by finite differences in the DFT code, 3 runs (98 atoms): 387 to 568 s each on 16 vCPUs (AMD EPYC)."]}